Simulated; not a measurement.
{"formula": "NaLiCeSe3", "space_group": "P2_1/m", "property": "effective masses", "method": {"name": "r²SCAN+rVV10 without spin–orbit coupling or phonons, as the bare bands' conductivity masses, averaged over each edge's carriers at 300 K", "program": "The DFT code and BoltzTraP2 26.3.1"}, "notes": ["A carrier's mass is the harmonic mean over directions.", "The distance to the next band is the least at one k-point, among the states within 0.1 eV of the edge.", "A density-of-states mass gives the effective density of states at 300 K, and can lie under the conductivity mass where a band isn't parabolic.", "Values are capped at 50 mₑ. A heavier mass is only rough, and the interpolation's noise can make it far too light.", "Coordinates of k are in the reciprocal axes of the conventional cell.", "The remaining notes are on the crystal's structure and ground state.", "r²SCAN leaves the 4f electron of trivalent Ce at the Fermi level, which can make an insulator a metal. A partly filled 4f shell has several states in r²SCAN, and a calculation can end in one that is up to 0.1 eV per atom above the lowest."], "caution": "Some of these results are doubtful; see the notes after them.", "values": {"electron_mass_mₑ": "over 50", "electron_masses_by_direction_mₑ": {"along b": 33, "at 2° from c": "over 50", "at 2° from the normal to the bc plane": "over 50"}, "electron_density_of_states_mass_mₑ": 29, "effective_density_of_conduction_states_at_300_K_per_cm3": 4e+21, "conduction_bottom_at": "zone-boundary point k = (0.5, 0, −0.5)", "distance_to_the_next_conduction_band_eV": 0.0, "hole_mass_mₑ": 2.0, "hole_masses_by_direction_mₑ": {"along [101]": 0.91, "along b": 3.5, "at 19° from [10−1]": 8.5}, "hole_density_of_states_mass_mₑ": 5.8, "effective_density_of_valence_states_at_300_K_per_cm3": 3.5e+20, "valence_top_at": "near k = (0.29, 0.09, −0.38)", "distance_to_the_next_valence_band_eV": 0.03}, "structure": {"cell": {"a": 7.125, "b": 4.2, "c": 9.754, "beta": 90.85}, "sites": [["Na", "2e", 0.084, 0.25, 0.1764], ["Li", "2e", 0.7826, 0.25, 0.4853], ["Ce", "2e", 0.4078, 0.25, 0.8108], ["Se", "2e", 0.0854, 0.25, 0.6583], ["Se", "2e", 0.4318, 0.25, 0.3394], ["Se", "2e", 0.7282, 0.25, 0.0067]], "relaxed_in": "r²SCAN+rVV10", "starting_structure": "a calculated one from the Alexandria database"}, "ground_state": {"method": "r²SCAN+rVV10", "program": "dft", "energy_above_hull_meV_per_atom": 47, "magnetic_order": "none"}, "notes_on_the_results": {"notes": ["The conduction band comes within 0.02 eV of its bottom at a point near k = (0.29, 0.09, −0.38) too.", "Electrons, whose edge lies at the zone-boundary point k = (0.5, 0, −0.5): 33.2 mₑ along b, 140 at 2° from c and 940 at 2° from the normal to the bc plane, with a harmonic mean of 78. Their band comes within 0.02 eV of that edge at a point near k = (0.29, 0.09, −0.38), where the gap counts as direct. Their density-of-states mass, with all bands and valleys, is 29.4 mₑ. At the edge's own wavevector, the next band lies 0.06 eV higher. Among the states within 0.1 eV of the edge, that vertical distance falls to zero.", "HSE06 puts the conduction bottom at zone-boundary point k = (0, 0.5, 0.5), so the electrons' masses may differ from these.", "With spin–orbit coupling the valence top is at Γ, so the holes' masses may differ from these.", "The conduction band may be cerium's 4f, which r²SCAN misplaces.", "The remaining notes are on the crystal's structure and ground state.", "The crystal's relaxation moved far from the starting structure.", "At its size, the gap in r²SCAN+rVV10 is typically 20 to 40% too narrow, by our tests, and can be under half the real one.", "Its Ce comes out tetravalent, with no moment, which is doubtful in a compound without N, O, F or Cl: in our tests Ce was trivalent in all 30 such compounds that had a gap and a measured structure, though most of their formulas ask for that. So the real crystal, if it exists, may have moments on Ce, and then a narrower gap or none, whatever the method's usual error."], "on_the_method": {"known_error": "We have no test on bands as narrow as its electrons', whose masses depend strongly on the functional, and whose real carriers often hop as small polarons."}}, "run_times": {"this_property": ["r²SCAN+rVV10 single point with band energies, 6 runs (12 atoms, 96 k-points): from 12 s (bands at 52 k-points) to 23 s (bands at 320 k-points) on 16 vCPUs (Intel Xeon), summing to 97 s.", "r²SCAN+rVV10 single point with band energies (12 atoms, 96 k-points, bands at 1 k-point): 16 s on 4 vCPUs (Intel Xeon).", "BoltzTraP2, band interpolation and Boltzmann transport (12 atoms, 20 bands, 706 irreducible k-points): 29 s on 4 vCPUs (AMD EPYC).", "Together these used 29 vCPU-minutes."]}}